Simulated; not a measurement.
{"formula": "CuAuSe4", "space_group": "P2_1/m", "property": "Seebeck coefficient against doping and temperature", "of": {"carriers": "electrons"}, "method": {"name": "Boltzmann equation at a constant relaxation time, on r²SCAN's bands with spin–orbit coupling", "program": "The DFT code and BoltzTraP2 26.3.1", "known_error": "In our tests on six undoped semimetals at 300 K, it had the wrong sign in four, and missed the measured coefficients by 9 to 177 μV/K. In later tests with the DFT code on ScAs and WSi₂, whose bands overlap by over 1 eV, it had the right signs, and missed their small coefficients by up to 7 μV/K. In our tests on 18 doped crystals with gaps under 1 eV in r²SCAN, it missed 76 measured coefficients by 24 μV/K in the median, and nine in ten by under 100. Our checks add no k-points between the lines that a note describes, so a value can occasionally be off by several times what they show, above all where many bands cross near an edge, as in a supercell."}, "notes": ["The undoped values hang on the gap, and the coefficient above all on the assumption that electrons and holes have the same relaxation time.", "Each mass is that of one parabolic band with as many electrons and the same conductivity or Seebeck coefficient. Those are of the electrons alone, and count the undoped crystal's own among them.", "The values without an axis are for grains of all orientations side by side. In so low a symmetry the axes are the conductivity's principal ones, which are found anew at each doping and temperature.", "While one sign of carrier conducts, the coefficient depends on how the relaxation time changes with energy, and not on its length. The second set of values has scattering in proportion to the density of states, which in doped crystals missed measurements by more, nearly always falling short, and sometimes had the wrong sign.", "Doping only moves the Fermi level in the static crystal's bands, which is crude at 10²¹ per cm³. Phonon drag and polarons are left out, and whether the crystal can be so doped or so heated isn't calculated.", "The remaining notes are on the crystal's structure and ground state.", "r²SCAN puts Cu's and Ag's filled d levels too high, so such a compound's gap is typically 0.6 to 1.1 eV too narrow, and can close."], "caution": "Some of these results are doubtful; see the notes after them.", "values": {"net_doping_per_cm3": [1e+18, 1e+19, 1e+20, 1e+21], "seebeck_coefficient_microvolt_per_K": {"300 K": [-163, -215, -69, -34], "600 K": [-55, -120, -126, -61], "900 K": [-43, -67, -150, -84]}, "seebeck_coefficient_with_scattering_by_density_of_states_microvolt_per_K": {"300 K": [-208, null, -42, 29], "600 K": [-113, -140, -80, 33], "900 K": [-93, -100, -95, 24]}, "seebeck_coefficient_by_axis_microvolt_per_K": {"best conducting": {"300 K": [null, -219, -69, -37], "600 K": [-186, -208, -128, -64], "900 K": [-161, -172, -169, -87]}, "second": {"300 K": [-118, -212, -66, -38], "600 K": [-3, -70, -114, -71], "900 K": [154, 4, -111, -100]}, "third": {"300 K": [219, -186, -81, -14], "600 K": [191, 120, -140, -31], "900 K": [27, 132, -100, -52]}}, "conductivity_over_relaxation_time_1e18_per_ohm_m_s": {"300 K": [0.2, 0.79, 7.1, 45], "600 K": [1.4, 1.6, 6.8, 42], "900 K": [3.6, 3.7, 6.9, 38]}, "conductivity_over_relaxation_time_by_axis_1e18_per_ohm_m_s": {"best conducting": {"300 K": [null, 1.7, 15, 95], "600 K": [2.3, 3.0, 14, 89], "900 K": [5.7, 6.2, 14, 81]}, "second": {"300 K": [0.14, 0.49, 4.3, 24], "600 K": [1.0, 1.1, 4.0, 20], "900 K": [2.5, 2.5, 3.9, 18]}, "third": {"300 K": [0.11, 0.18, 1.9, 17], "600 K": [0.99, 0.85, 2.0, 16], "900 K": [2.5, 2.4, 2.6, 14]}}, "undoped_seebeck_coefficient_microvolt_per_K": {"300 K": -70, "600 K": -46, "900 K": -40}, "undoped_seebeck_coefficient_with_scattering_by_density_of_states_microvolt_per_K": {"300 K": -152, "600 K": -109, "900 K": -92}, "undoped_seebeck_coefficient_by_axis_microvolt_per_K": {"best conducting": {"300 K": null, "600 K": -181, "900 K": -160}, "second": {"300 K": 289, "600 K": 196, "900 K": 156}, "third": {"300 K": null, "600 K": 4, "900 K": 29}}, "undoped_conductivity_over_relaxation_time_1e18_per_ohm_m_s": {"300 K": 0.18, "600 K": 1.4, "900 K": 3.5}, "undoped_conductivity_over_relaxation_time_by_axis_1e18_per_ohm_m_s": {"best conducting": {"300 K": null, "600 K": 2.2, "900 K": 5.6}, "second": {"300 K": 0.13, "600 K": 1.0, "900 K": 2.5}, "third": {"300 K": 0.12, "600 K": 0.99, "900 K": 2.5}}, "undoped_carriers_of_each_sign_per_cm3": {"300 K": 1.4e+18, "600 K": 1.2e+19, "900 K": 3.4e+19}, "fermi_level_above_the_conduction_band_bottom_eV": {"300 K": [-0.05, 0.0, 0.13, 0.46], "600 K": [-0.04, -0.02, 0.11, 0.43], "900 K": [-0.03, -0.02, 0.08, 0.4]}, "conductivity_mass_in_electron_masses": {"300 K": [0.36, 0.37, 0.39, 0.62], "600 K": [0.39, 0.39, 0.42, 0.68], "900 K": [0.44, 0.44, 0.47, 0.75]}, "seebeck_mass_in_electron_masses": {"300 K": [0.56, 0.55, 0.51, 1.1], "600 K": [0.53, 0.53, 0.54, 1.0], "900 K": [0.58, 0.58, 0.61, 0.99]}, "highest_power_factor_over_relaxation_time_1e10_W_per_m_K2_s": {"300 K": 5.3, "600 K": 16, "900 K": 27}, "doping_at_that_power_factor_per_cm3": {"300 K": 1e+21, "600 K": 9e+20, "900 K": 8e+20}, "seebeck_coefficient_at_that_power_factor_microvolt_per_K": {"300 K": -34, "600 K": -63, "900 K": -90}, "with_a_coefficient_of_at_least_100_microvolt_per_K": {"highest_power_factor_over_relaxation_time_1e10_W_per_m_K2_s": {"300 K": 4.4, "600 K": 11, "900 K": 26}, "doping_at_that_power_factor_per_cm3": {"300 K": 3e+19, "600 K": 1e+20, "900 K": 6e+20}, "seebeck_coefficient_at_that_power_factor_microvolt_per_K": {"300 K": -141, "600 K": -115, "900 K": -100}}, "gap_of_these_bands_eV": 0.12}, "structure": {"cell": {"a": 4.488, "b": 7.453, "c": 8.124, "beta": 93.62}, "sites": [["Cu", "2e", 0.4605, 0.25, 0.3385], ["Au", "2a", 0, 0, 0], ["Se", "2e", 0.5676, 0.25, 0.632], ["Se", "2e", 0.6541, 0.25, 0.0675], ["Se", "4f", 0.1038, 0.4995, 0.3054]], "relaxed_in": "r²SCAN", "starting_structure": "a measured one from the Crystallography Open Database"}, "ground_state": {"method": "r²SCAN", "program": "dft", "energy_above_hull_meV_per_atom": 0, "magnetic_order": "none"}, "notes_on_the_results": {"notes": ["The undoped crystal's own electrons and holes change the coefficient by 10 μV/K or more up to 10¹⁸ per cm³ at 300 K, up to 10¹⁹ at 600 K and up to 10²⁰ at 900 K, and the second set's often at heavier doping and lower temperature too. Those values hang on the gap, and on giving electrons and holes the same relaxation time. r²SCAN usually makes a gap too narrow. HSE06 gives these bands a gap of 0.52 eV.", "The bands have a gap of 0.12 eV, against a gap of 0.11 eV without spin–orbit coupling. A narrow gap or an overlap can change much with the method, and these results with it.", "Within 0.3 eV of their bottom, the conduction bands have minima at Γ (one valley).", "The sums count the calculated bands' states within 1.2 eV of the band edges, with BoltzTraP2's limit on the Fermi function's argument (fd._FD_XMAX) set to 60. For the second set, our script finds the mean squared velocity at each energy in bins of 0.005 meV, on up to eight randomly shifted k-meshes.", "BoltzTraP2 interpolated the bands from 2,056 k-points that symmetry leaves distinct, and misses further points near the edges by about 1 meV. The crystal's lattice planes lie up to 8.1 Å apart, so each k-point near a band edge was put on a line of 16 across the zone, at right angles to those planes. As a check, the sums were repeated with lines of half as many, and with a Fourier series that is smoother from one line to the next, and on a coarser mesh of the interpolated bands, each time with other random shifts. That changes the given tables of Seebeck coefficients and conductivities by 5% or less, with a coefficient's size taken as at least 86 μV/K and at most 500. Any that it changes by over 5%, or doesn't give, is null, as is an axis's coefficient wherever its conductivity is. So is any mass or power factor that rests on one, or itself changes by over 10%, or whose best doping isn't settled.", "The highest power factor is sought among the dopings of 10¹⁷ to 10²¹ per cm³ that give the coefficient the carriers' own sign, and leave the Fermi level within 0.5 eV of the gap. At 300 K it is still rising at one of those limits. At 300, 600 and 900 K its coefficient is under 100 μV/K in size, so the carriers' own conduction of heat would leave a poor thermoelectric."]}, "run_times": {"this_property": ["r²SCAN+SOC single point with band energies, 13 runs (12 atoms, 72 k-points): from 40 s (bands at 53 k-points) to 3.4 min (bands at 180 k-points) on 16 vCPUs, summing to 24 min.", "BoltzTraP2, band interpolation and Boltzmann transport, 3 runs (12 atoms, 9 bands): from 43 s to 80 s (both of those: 2,056 irreducible k-points) on 4 vCPUs (Intel Xeon), summing to 2.9 min.", "BoltzTraP2, band interpolation and Boltzmann transport (12 atoms, 9 bands, 2,056 irreducible k-points): 95 s on 16 vCPUs (AMD EPYC).", "BoltzTraP2, band interpolation and search for valleys (12 atoms, 9 bands, 446 irreducible k-points): 18 s on 4 vCPUs (AMD EPYC).", "Together these used 7.2 vCPU-hours."]}}